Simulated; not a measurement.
{"formula": "La6As3Te2Se", "space_group": "C2/m", "property": "Bader charges", "method": {"name": "r²SCAN+rVV10, with Bader's analysis of the density", "program": "our DFT code", "known_error": "In our tests on over 100 crystals, our DFT code's and VASP's mean charges of an element differed by 0.01 e in the median, and by about 0.3 e at most, in perchlorates, where our DFT code's match a calculation with all the electrons."}, "notes": ["A Bader charge is not an oxidation state: in a salt it's usually smaller, and in an alloy it also counts how the atoms share the space.", "Our own script averages the atoms' charges, and gives any maximum of the density on a bond between two like atoms of a non-metal or metalloid to those atoms.", "Electrons between the atoms, as in an electride, count as an atom's unless the density has a maximum there.", "The values leave out spin–orbit coupling."], "values": {"mean_charges_e": {"La": 1.59, "As": -1.8, "Te": -1.36, "Se": -1.44}, "mean_basin_volumes_Å3": {"La": 23.7, "As": 35.5, "Te": 41.6, "Se": 35.8}}, "structure": {"cell": {"a": 19.363, "b": 4.396, "c": 8.908, "beta": 104.29}, "sites": [["La", "4i", 0.1606, 0, 0.0985], ["La", "4i", 0.1682, 0, 0.5674], ["La", "4i", 0.494, 0, 0.7531], ["As", "2a", 0, 0, 0], ["As", "4i", 0.3324, 0, 0.6651], ["Te", "4i", 0.3337, 0, 0.1664], ["Se", "2c", 0, 0, 0.5]], "relaxed_in": "r²SCAN+rVV10", "starting_structure": "a calculated one from the Alexandria database"}, "ground_state": {"method": "r²SCAN+rVV10", "program": "our DFT code", "energy_above_hull_meV_per_atom": 10, "magnetic_order": "none"}, "run_times": {"this_property": ["Our DFT code, r²SCAN+rVV10 single point with Bader charges (12 atoms, 288 k-points): 31 s on 16 vCPUs (AMD EPYC)."]}}